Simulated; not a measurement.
{"formula": "FeGaAl", "space_group": "I4mm", "property": "Bader charges", "method": {"name": "r²SCAN, with Bader's analysis of the density", "program": "our DFT code", "known_error": "In our tests on over 100 crystals, our DFT code's and VASP's mean charges of an element differed by 0.01 e in the median, and by about 0.3 e at most, in perchlorates, where our DFT code's match a calculation with all the electrons."}, "notes": ["A Bader charge is not an oxidation state: in a salt it's usually smaller, and in an alloy it also counts how the atoms share the space.", "Our own script averages the atoms' charges, and gives any maximum of the density on a bond between two like atoms of a non-metal or metalloid to those atoms.", "Electrons between the atoms, as in an electride, count as an atom's unless the density has a maximum there.", "The remaining notes are on the crystal's structure and ground state.", "r²SCAN puts the magnetic metals Cr, Fe and Co too low in energy beside many of their compounds, so one that has been made can seem unstable, most of all where that element is among its competing phases.", "r²SCAN can give a metal moments that are too large, or that the real one lacks, and can choose the wrong order."], "caution": "The crystal's structure or ground state is in some doubt; see the notes after the results.", "values": {"mean_charges_e": {"Fe": -1.13, "Ga": -0.48, "Al": 1.61}, "mean_basin_volumes_Å3": {"Fe": 16.3, "Ga": 15.4, "Al": 7.1}}, "structure": {"cell": {"a": 3.069, "c": 8.237}, "sites": [["Fe", "2a", 0, 0, 0], ["Ga", "2a", 0, 0, 0.3421], ["Al", "2a", 0, 0, 0.6576]], "relaxed_in": "r²SCAN", "starting_structure": "a calculated one from the Alexandria database"}, "ground_state": {"method": "r²SCAN", "program": "our DFT code", "energy_above_hull_meV_per_atom": 68, "magnetic_order": "antiferromagnetic"}, "notes_on_the_results": {"notes": ["The remaining notes are on the crystal's structure and ground state.", "In its magnetic order, a distortion strains the crystal by up to 0.3%, which is averaged out in the structure that is given."]}, "run_times": {"this_property": ["Our DFT code, r²SCAN single point with Bader charges (6 atoms, 1,152 k-points, spin-polarised): 63 s on 4 vCPUs (AMD EPYC)."]}}